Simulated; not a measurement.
{"formula": "NbW3Mo8", "space_group": "Cmmm", "property": "relaxed structure and formation energy", "method": {"name": "r²SCAN", "program": "dft", "known_error": "On alloys and other crystals with few anions or none in our tests, it missed measured formation enthalpies by 0.05 eV per atom and volumes by 1.5% on average. Its competing phases and elements may have used any of our builds. Put on one zero, their energies agreed within 0.13 meV per atom in nine of ten, but about one magnetic run in fifty ended in another state."}, "notes": ["A learned potential took the relaxation's first steps, and DFT finished it. No distortion of lower symmetry was looked for, except any that an order of spins or orbitals brings, so the crystal may be unstable against one.", "The values with spin–orbit coupling rest on a further run, with no atom moved. All the others leave it out.", "The hull is built from a list of measured and predicted phases of these elements, in the same method. Most of those were relaxed by a learned potential and then loosely by DFT, which in a few left the potential's cell as it was.", "In our tests the cohesive energies of 22 transition metals missed by 0.4 eV per atom on average, and a compound carries its elements' errors in proportion.", "The states at the Fermi level are averaged over about 0.1 eV.", "A label such as W1 counts that element's sites, in the structure's order.", "The formation energy is relative to bcc Nb, bcc W and bcc Mo.", "Our list of phases has no other structure of this formula, so none was compared."], "values": {"formation_energy_eV_per_atom": -0.029, "energy_above_hull_meV_per_atom": 11, "cohesive_energy_eV_per_atom": 6.31, "band_gap_eV": 0.0, "states_at_fermi_level_per_eV_per_atom": 0.47, "unenhanced_sommerfeld_coefficient_mJ_per_K2_per_mol_of_atoms": 1.1, "density_g_per_cm3": 12.31, "volume_Å3_per_atom": 15.88, "magnetic_order": "none", "formation_energy_with_spin_orbit_eV_per_atom": -0.025, "band_gap_with_spin_orbit_eV": 0.0, "states_at_fermi_level_with_spin_orbit_per_eV_per_atom": 0.46, "dimensions_of_bonding": 3, "is_polar": false, "nearest_neighbours_Å": {"Mo–Mo": 2.72, "W–Mo": 2.72, "Nb–Mo": 2.75}, "neighbours": {"Nb": "14 Mo (8 at 2.75 to 2.76 and 6 at 3.15 to 3.17 Å)", "W1": "8 Mo (4 at 2.73 and 4 at 3.16 Å) and 6 W (4 at 2.74 and 2 at 3.17 Å)", "W2": "8 Mo (2 at 2.72, 2 at 2.74 and 4 at 3.15 Å) and 6 W (4 at 2.74 and 2 at 3.17 Å)", "Mo1": "11 Mo (6 at 2.72 to 2.76 and 5 at 3.18 to 3.20 Å) and 3 Nb (2 at 2.75 and 1 at 3.15 Å)", "Mo2": "4 W (2 at 2.74 and 2 at 3.16 Å), 8 Mo (4 at 2.74, 2 at 2.76 and 2 at 3.16 Å) and 2 Nb at 3.17 Å", "Mo3": "4 W (1 at 2.72, 1 at 2.73 and 2 at 3.15 Å), 9 Mo (5 at 2.73 to 2.75 and 4 at 3.16 to 3.18 Å) and 1 Nb at 2.76 Å"}, "lowest_mixture_of_other_formulas": [{"formula": "NbW5Mo6", "space_group": "Immm", "share_of_atoms": 0.571, "formation_energy_eV_per_atom": -0.044, "structure_is_from": "Alexandria"}, {"formula": "NbMo15", "space_group": "Pm-3m", "share_of_atoms": 0.381, "formation_energy_eV_per_atom": -0.026, "structure_is_by_analogy": true}, {"formula": "NbWMo2", "space_group": "Fm-3m", "share_of_atoms": 0.048, "formation_energy_eV_per_atom": -0.107, "structure_is_from": "OQMD"}], "energy_above_that_mixture_meV_per_atom": 11}, "structure": {"cell": {"a": 4.473, "b": 9.504, "c": 8.964}, "sites": [["Nb", "2a", 0, 0, 0], ["W", "2d", 0, 0, 0.5], ["W", "4j", 0, 0.3332, 0.5], ["Mo", "4i", 0, 0.3315, 0], ["Mo", "4l", 0, 0.5, 0.2508], ["Mo", "8n", 0, 0.1673, 0.2522]], "relaxed_in": "r²SCAN", "before_relaxation": {"source": "a calculated one from the Alexandria database", "space_group": "Cmmm", "cell": {"a": 4.495, "b": 9.527, "c": 9.017}, "sites": [["Nb", "2a", 0, 0, 0], ["W", "2d", 0, 0, 0.5], ["W", "4j", 0, 0.3333, 0.5], ["Mo", "4i", 0, 0.3317, 0], ["Mo", "4l", 0, 0.5, 0.2504], ["Mo", "8n", 0, 0.1673, 0.252]]}}, "notes_on_the_results": {"notes": ["The relaxed crystal is itself among the listed phases, one from Alexandria.", "No lower state came from starting with parallel spins."]}, "run_times": {"relaxation_and_ground_state": ["The learned potential PET-MAD, first guess at the structure, which DFT may not use (12 atoms): 18 s on 4 vCPUs (AMD EPYC).", "r²SCAN single point, 4 runs (12 atoms): from 9 s (180 k-points, light settings) to 18 s (48 k-points, spin-polarised) on 4 vCPUs (AMD EPYC), summing to 57 s.", "r²SCAN single point (12 atoms, 540 k-points): 11 s on 16 vCPUs (AMD EPYC).", "r²SCAN relaxation, 2 runs (12 atoms): 17 s (240 k-points, 7 steps) and 19 s (540 k-points, 5 steps) on 16 vCPUs (AMD EPYC).", "r²SCAN single point with band energies (12 atoms, 240 k-points, bands at 222 k-points): 16 s on 16 vCPUs (AMD EPYC).", "r²SCAN single point with density of states (12 atoms, 108 k-points, 864-point k-mesh for the density of states): 8 s on 16 vCPUs (AMD EPYC).", "r²SCAN+SOC single point with density of states (12 atoms, 108 k-points, 864-point k-mesh for the density of states): 33 s on 16 vCPUs (AMD EPYC).", "Together these used 33 vCPU-minutes."]}}